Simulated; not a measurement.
{"formula": "Sr3Ca2", "space_group": "R-3m", "property": "a calculation that gave no result", "of": {"calculation": "the spins' linear response", "settings": {"transition": "Néel", "functional": "r2SCAN"}}, "method": {"name": "the spins' linear response, for the crystal as relaxed in r²SCAN", "program": "dft"}, "caution": "The crystal's structure or ground state is in some doubt; see the notes after the results.", "structure": {"cell": {"a": 4.152, "c": 51.553}, "sites": [["Sr", "3a", 0, 0, 0], ["Sr", "6c", 0, 0, 0.2018], ["Ca", "6c", 0, 0, 0.3992]], "relaxed_in": "r²SCAN", "starting_structure": "a calculated one from the Alexandria database"}, "ground_state": {"method": "r²SCAN", "program": "dft", "energy_above_hull_meV_per_atom": 21, "magnetic_order": "antiferromagnetic"}, "notes_on_the_results": {"notes": ["The calculation in r²SCAN gave no ordering temperature. In this calculation the moments die, so there is nothing to couple.", "The remaining notes are on the crystal's structure and ground state.", "Only some starts reach its moments, and DFT often gives such a metal moments that the real one lacks, so this one's may not be real."]}, "run_times": {"this_calculation": ["r²SCAN single point (10 atoms, 49 k-points, spin-polarised, light settings): 22 s on 4 vCPUs (AMD EPYC)."]}}